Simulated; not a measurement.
{"formula": "Nb3BrCl7", "space_group": "Cm", "property": "band gap and magnetic moments under pressure", "method": {"name": "r²SCAN+rVV10, from cells of slightly less and more volume with the shape and atoms relaxed, at 0 K", "program": "dft", "known_error": "In our tests of r²SCAN on nine mostly stiff crystals without moments, the gap's dE/d ln V was on average 1.0 eV from the measured one and its dE/dP 7 meV per GPa, though a soft crystal's error per GPa can be many times that, and those tests say nothing of a magnet's slopes."}, "notes": ["Its molecules, chains or layers are only weakly bound to one another, so the modulus, and any slope per GPa, is rough.", "The remaining notes are on the crystal's structure and ground state.", "r²SCAN+rVV10 can choose the wrong magnetic order, or give one to a crystal that really has none."], "caution": "Some of these results are doubtful; see the notes after them.", "structure": {"cell": {"a": 11.736, "b": 6.776, "c": 8.5, "beta": 131.79}, "sites": [["Nb", "2a", 0, 0, 0], ["Nb", "4b", 0.2089, 0.2073, 0.0024], ["Br", "2a", -0.0115, 0, 0.6874], ["Cl", "2a", 0.4291, 0, 0.2628], ["Cl", "2a", 0.5364, 0, 0.7922], ["Cl", "2a", 0.9095, 0, 0.2148], ["Cl", "4b", 0.1796, 0.2468, 0.2588], ["Cl", "4b", 0.2872, 0.2478, 0.7893]], "relaxed_in": "r²SCAN+rVV10", "starting_structure": "a calculated one from the Alexandria database"}, "values": {"gap_slope_with_pressure_meV_per_GPa": -19.4, "gap_slope_with_log_volume_eV": 0.46, "least_direct_gap_slope_with_log_volume_eV": 0.04, "log_moment_slope_with_log_volume": 0.07, "hydrostatic_bulk_modulus_GPa": 23.6}, "ground_state": {"method": "r²SCAN+rVV10", "program": "dft", "energy_above_hull_meV_per_atom": 6, "band_gap_eV": 0.38, "magnetic_order": "ferromagnetic", "kind_of_order_is_decided_in_this_method": false}, "notes_on_the_results": {"notes": ["With 1% less and more volume (steps of 0.01 in ln V), and the shape and atoms relaxed, in the same magnetic order, the pressure changes by +0.25 and −0.22 GPa, which is a bulk modulus of 23.6 GPa. Each 1% of volume changes a by 0.12%, b by 0.12% and c by 0.42%, and the angles too.", "The r²SCAN+rVV10 gap changes by −5 meV when squeezed and by +5 meV when stretched, so dE/d ln V is 0.46 eV and dE/dP is −19.4 meV per GPa.", "The least direct gap changes by −1 meV when squeezed and by 0 meV when stretched, so its dE/d ln V is 0.04 eV and its dE/dP is −1.8 meV per GPa.", "The integral of the spin density's size, which is 0.11 μB per atom, changes by −0.07% when squeezed and by +0.07% when stretched, so d ln m/d ln V is 0.07. The net moment doesn't change.", "A slope of under 1 eV in the volume is within the method's error, so even its sign is unsure.", "The remaining notes are on the crystal's structure and ground state.", "The magnetic order is undecided, since the lowest states are too close to rank with confidence.", "The gap depends on the order: in r²SCAN+rVV10 and on the same k-points, another state, with opposed spins and no net moment, has a gap that is 0.12 eV wider.", "In r²SCAN+rVV10, a gap as narrow as this crystal's is often half the real one, or less."]}, "run_times": {"this_property": ["r²SCAN+rVV10 relaxation in a fixed cell, 7 runs (11 atoms, 180 k-points, spin-polarised): from 25 s (1 step) to 86 s (5 steps) on 16 vCPUs (Intel Xeon), summing to 6.1 min.", "r²SCAN+rVV10 single point with band energies, 3 runs (11 atoms, 180 k-points, spin-polarised): from 40 s (bands at 60 k-points) to 40 s (bands at 62 k-points) on 16 vCPUs (Intel Xeon), summing to 2.0 min.", "Together these used 2.2 vCPU-hours."]}}